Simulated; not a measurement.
{"property": "hyperfine couplings of a paramagnetic defect, as ESR and ENDOR would see them", "host": "wurtzite GaN", "formula": "GaN", "defect": "an interstitial H next to an interstitial N", "symbol": "H_i–N_i", "charge": 1, "spin_S": "1/2", "method": "Every coupling is calculated by DFT, and not measured, in the plane-wave PAW program VASP 6.6.1 (a patched build), with the tensors as in Szász, Hornos, Marsman and Gali (Phys. Rev. B 88, 075202). Each is under its method's name: the screened hybrid HSE06; DD-PBE0, an unscreened hybrid with a share of 1/ε∞ = 0.184 of exact exchange (with ε∞ from r²SCAN in our DFT code); the meta-GGA r²SCAN; or the GGA PBEsol. With less exact exchange a trapped carrier tends to spread further. The cell has 156 sites, on r²SCAN's lattice from our DFT code, with the Γ point alone, a cutoff of 405 eV and the PAW files Ga_d_GW, H and N. The starting structure and the spin came from an earlier search over sites, shapes and spins, in r²SCAN and HSE06 in our DFT code. HSE06 relaxed it at that spin, aiming at forces under 0.05 eV/Å. Each method was then made self-consistent at that one structure and spin, from HSE06's orbitals. To show the one k-point's error, which is probably smaller in the hybrids, PBEsol was also run on a 2×2×2 Monkhorst–Pack mesh. The contact term includes VASP's perturbative term for the core's polarisation at N, which VASP finds with a GGA's potential in every method. It leaves out the frozen core's polarisation at Ga. The calculation is scalar-relativistic, with no spin–orbit coupling, and so has no g shift and no orbital term. It has no vibrations either. Nuclear spins, moments and abundances are from EasySpin's table, after Stone (IAEA INDC(NDS)-0658 and 0650).", "lab_check": "For nuclei other than transition-metal guests' own, the method passed its check against 73 measured couplings of 45 centres: HSE06's median error in a coupling's size was 7%, with 65 within 30%. DD-PBE0's was 7%, r²SCAN's 10% and PBEsol's 19%. HSE06's median error in 16 measured quadrupole couplings' sizes was 8%, and 58 of 71 centres had the point group of their source's model. Signs weren't checked, and many of the measured values were read from abstracts or from others' tables. Another 8 measured centres have no finished calculation.", "known_error": "In tests in HSE06 on a few centres, the largest coupling of the atom with the most spin changed by up to 7% in a cell twice as large (5 centres, in SiC, AlN, Si₃N₄ and HfO₂), by up to 3% with a higher cutoff and finer grids (9 centres), and by under 1% when relaxed further (10). In the first two of those tests, weaker couplings changed by up to 11% and 6%. All of those were at the Γ point. For five more centres in smaller cells of InGaZnO₄, In₂O₃ and ZnO, three of them at a mean-value point, the higher cutoff and finer grids changed none by over 4%. In narrower gaps the spin reaches further, and the errors are larger: for Se⁺ in Si, in PBEsol, 512 sites on a mesh changed the nearest Si's coupling by about 20%, and a weaker one by over a factor of two. Each PAW file was tested on a few small radicals or free ions, against all-electron X2C in PySCF in the same functional, with the coupling's operator by our own code. Each isotope below has VASP's error in a for the worst test with s-like spin, and for the worst with pure p or d spin, whose a comes from polarisation alone, where there was such a test. Those errors are percentages of the all-electron HSE06 value, and a positive one lies on the side away from zero. With p or d spin, much of r²SCAN's and PBEsol's difference from HSE06 in a is this error in the core's treatment, so b and the atoms' spins compare the functionals more fairly. The field gradients weren't tested in that way. Quadrupole couplings of B, Zn, Ga, Ge and In may be somewhat off. Searching 61 defects again, with three times the random moves, found a lower state at 7 of their 183 stable charges (4%).", "definitions": "Couplings are for H = S·A·I, with the state's whole spin S, and include the sign of the isotope's magnetic moment. The isotropic part a is the contact term. The axial part b is half of the dipolar principal value of largest size, so an axial tensor has a + 2b along its axis and a − b across it. At g = 2, 28.0 MHz splits a line by 1 mT. Vzz is the electric field gradient's principal value of largest size, and η is |Vxx − Vyy|/|Vzz|. In the methods other than HSE06, b and Vzz are from the principal values whose axes lie nearest to HSE06's. An atom's spin is the net spin, in electrons, of all the space that is nearer to it than to any other atom, so a vacancy's is shared among its neighbours. The parts by angular momentum are those within its PAW sphere, which misses much of a diffuse orbital and can take in some of a neighbour's. Places are in Å from the defect's middle. They and the axes are in the Cartesian frame of the primitive cell below. A small v is a vacancy.", "structure_in_HSE06": {"in_words": "One H lies between the sites, with 1 N at 1.03 Å. One N lies 0.72 Å from a 4-fold site of N, with 1 H at 1.03 Å, 1 N at 1.34 Å and 2 Ga at 1.97 to 1.99 Å. Those two atoms are 1.03 Å apart. Of the host's other atoms, these have drawn apart: Ga–N from 1.95 to 2.73 Å and Ga–N from 1.95 to 2.74 Å.", "atoms_as_element_x_y_z_spin": ["N 0.14 -0.40 -0.21 0.17", "H 0.76 0.41 -0.32 0.01", "N -0.90 -0.01 0.53 0.65", "Ga 1.41 -1.44 0.87 0.02", "Ga -0.40 -0.40 -2.13 0.02", "N 1.10 2.39 0.21 0.00", "N 2.83 -0.35 0.18 0.02", "Ga -0.57 1.82 1.00 0.00", "Ga 1.13 2.42 -1.77 0.00", "Ga 2.74 1.50 0.85 0.00", "Ga 2.78 -0.35 -1.79 0.00", "N -0.46 1.50 -2.43 0.00", "N 1.23 -1.31 -2.51 0.02"]}, "spin_on_all_atoms_by_element": {"HSE06": {"Ga": 0.04, "H": 0.01, "N": 0.94}, "DD-PBE0": {"Ga": 0.05, "H": 0.01, "N": 0.94}, "r²SCAN": {"Ga": 0.04, "H": 0.01, "N": 0.94}, "PBEsol": {"Ga": 0.07, "H": 0.01, "N": 0.92}, "PBEsol on the mesh": {"Ga": 0.07, "H": 0.01, "N": 0.92}}, "isotopes": {"¹⁴N": {"I": "1", "γ/2π_MHz/T": 3.078, "Q_barn": 0.02044, "natural_abundance_percent": 99.632, "tests_on_radicals": {"with s-like spin": {"all_electron_a_in_HSE06_MHz": 127, "VASP's_error_percent": {"HSE06": 2, "r²SCAN": 13, "PBEsol": 5}}, "with pure p spin": {"all_electron_a_in_HSE06_MHz": 26.2, "VASP's_error_percent": {"HSE06": 6, "r²SCAN": 67, "PBEsol": 22}}, "VASP's_error_in_b_in_HSE06_percent": 3}}, "¹H": {"I": "1/2", "γ/2π_MHz/T": 42.577, "natural_abundance_percent": 99.9885, "tests_on_radicals": {"with s-like spin": {"all_electron_a_in_HSE06_MHz": 1440, "VASP's_error_percent": {"HSE06": 0, "r²SCAN": 1, "PBEsol": 0}}}}, "⁶⁹Ga": {"I": "3/2", "γ/2π_MHz/T": 10.248, "Q_barn": 0.171, "natural_abundance_percent": 60.108, "tests_on_radicals": {"with s-like spin": {"all_electron_a_in_HSE06_MHz": 1783, "VASP's_error_percent": {"HSE06": -1, "r²SCAN": -3, "PBEsol": 0}}, "with pure p spin": {"all_electron_a_in_HSE06_MHz": -310, "VASP's_error_percent": {"HSE06": 22, "r²SCAN": 31, "PBEsol": 5}}, "VASP's_error_in_b_in_HSE06_percent": -2}}}, "about_the_shells": "No symmetry was imposed on the runs. The approximate point group has those of the crystal's operations that keep the nearby atoms within 0.07 Å (0.2 Å in a flexible network, if its bonds match), and the main spins and their couplings within 15%, in HSE06 or on a mesh if one was run. Spins and tensors are averaged over it, since the supercell and its k-point often have less symmetry than the defect. Where they split like nuclei by more than that, the group found is too low. A shell is the nuclei of one element that lie about as far from the defect's middle and whose principal values match within about 5% of the largest, by symmetry or by chance. Its values are their mean, and its place, neighbours and axis are those of one of them. Only the defect's own atoms, those with the most spin and the most strongly coupled are given, and none that lies nearly as close to the defect's image in the next cell. The values are for one frozen structure, whose spin can be gathered on fewer atoms than ESR finds. A real centre that hops or tunnels between like distortions shows their average, and one on another of the host's sites may differ.", "approximate_point_group": "C1", "shells": [{"nucleus": "¹⁴N", "count": 1, "role": "the defect's own and the one with the most spin in HSE06", "place_Å": "-0.90 -0.01 0.53", "neighbours": "1 N at 1.34 Å and 2 Ga at 1.91 to 1.92 Å", "spin_on_each_atom": {"HSE06": 0.651, "DD-PBE0": 0.634, "r²SCAN": 0.633, "PBEsol": 0.568, "PBEsol on the mesh": 0.57}, "spin_in_its_sphere_in_HSE06": {"s": 0.018, "p": 0.442}, "isotropic_a_MHz": {"HSE06": 29.3, "DD-PBE0": 25.8, "r²SCAN": 47.6, "PBEsol": 17.6, "PBEsol on the mesh": 17.6}, "core's_part_of_a_in_HSE06_MHz": -34.5, "axial_b_MHz": {"HSE06": 34.6, "DD-PBE0": 33.8, "r²SCAN": 34.4, "PBEsol": 29.7, "PBEsol on the mesh": 29.8}, "principal_values_in_HSE06_MHz": [98.5, -6.08, -4.44], "axis_of_b_in_HSE06": "0.50 -0.26 0.82", "quadrupole_coupling_eQVzz/h_MHz": {"HSE06": -3.68, "DD-PBE0": -3.58, "r²SCAN": -3.6, "PBEsol": -3.09, "PBEsol on the mesh": -3.08}, "η_in_HSE06": 0.35}, {"nucleus": "¹H", "count": 1, "role": "the defect's own", "place_Å": "0.76 0.41 -0.32", "from_the_nearest_atom_with_the_most_spin_Å": 1.92, "neighbours": "1 N at 1.03 Å", "spin_on_each_atom": {"HSE06": 0.013, "DD-PBE0": 0.014, "r²SCAN": 0.012, "PBEsol": 0.014, "PBEsol on the mesh": 0.015}, "spin_in_its_sphere_in_HSE06": {"s": -0.003, "p": 0.002}, "isotropic_a_MHz": {"HSE06": -14.1, "DD-PBE0": -13.5, "r²SCAN": -15.2, "PBEsol": -12.2, "PBEsol on the mesh": -12.2}, "axial_b_MHz": {"HSE06": 8.59, "DD-PBE0": 8.54, "r²SCAN": 8.65, "PBEsol": 8.31, "PBEsol on the mesh": 8.32}, "principal_values_in_HSE06_MHz": [-26.7, -18.6, 3.11], "axis_of_b_in_HSE06": "0.70 0.67 -0.25"}, {"nucleus": "¹⁴N", "count": 1, "role": "the defect's own", "place_Å": "0.14 -0.40 -0.21", "from_the_nearest_atom_with_the_most_spin_Å": 1.34, "neighbours": "1 H at 1.03 Å, 1 N at 1.34 Å and 2 Ga at 1.97 to 1.99 Å", "spin_on_each_atom": {"HSE06": 0.167, "DD-PBE0": 0.169, "r²SCAN": 0.165, "PBEsol": 0.172, "PBEsol on the mesh": 0.172}, "spin_in_its_sphere_in_HSE06": {"s": 0.003, "p": 0.121}, "isotropic_a_MHz": {"HSE06": 3.13, "DD-PBE0": 2.64, "r²SCAN": 9.88, "PBEsol": 1.66, "PBEsol on the mesh": 1.65}, "core's_part_of_a_in_HSE06_MHz": -10.2, "axial_b_MHz": {"HSE06": 11.1, "DD-PBE0": 11.2, "r²SCAN": 11.1, "PBEsol": 10.9, "PBEsol on the mesh": 10.8}, "principal_values_in_HSE06_MHz": [25.4, -8.44, -7.55], "axis_of_b_in_HSE06": "0.51 -0.22 0.83", "quadrupole_coupling_eQVzz/h_MHz": {"HSE06": 2.95, "DD-PBE0": 2.89, "r²SCAN": 2.96, "PBEsol": 2.62, "PBEsol on the mesh": 2.6}, "η_in_HSE06": 0.47}, {"nucleus": "⁶⁹Ga", "count": 1, "place_Å": "1.41 -1.44 0.87", "from_the_nearest_atom_with_the_most_spin_Å": 2.74, "neighbours": "4 N at 1.89 to 1.97 Å", "spin_on_each_atom": {"HSE06": 0.022, "DD-PBE0": 0.022, "r²SCAN": 0.022, "PBEsol": 0.025, "PBEsol on the mesh": 0.025}, "spin_in_its_sphere_in_HSE06": {"s": 0.005, "p": 0.021, "d": 0.007}, "isotropic_a_MHz": {"HSE06": 77.0, "DD-PBE0": 76.8, "r²SCAN": 86.5, "PBEsol": 83.2, "PBEsol on the mesh": 86.1}, "axial_b_MHz": {"HSE06": 15.9, "DD-PBE0": 16.2, "r²SCAN": 16.0, "PBEsol": 17.0, "PBEsol on the mesh": 17.0}, "principal_values_in_HSE06_MHz": [109, 61.4, 60.9], "axis_of_b_in_HSE06": "0.74 -0.53 0.42", "quadrupole_coupling_eQVzz/h_MHz": {"HSE06": 45.7, "DD-PBE0": 45.5, "r²SCAN": 44.2, "PBEsol": 43.9, "PBEsol on the mesh": 43.8}, "η_in_HSE06": 0.26}, {"nucleus": "⁶⁹Ga", "count": 1, "place_Å": "-0.40 -0.40 -2.13", "from_the_nearest_atom_with_the_most_spin_Å": 2.73, "neighbours": "4 N at 1.89 to 1.99 Å", "spin_on_each_atom": {"HSE06": 0.021, "DD-PBE0": 0.022, "r²SCAN": 0.021, "PBEsol": 0.024, "PBEsol on the mesh": 0.025}, "spin_in_its_sphere_in_HSE06": {"s": 0.004, "p": 0.018, "d": 0.008}, "isotropic_a_MHz": {"HSE06": 69.3, "DD-PBE0": 69.9, "r²SCAN": 80.1, "PBEsol": 82.0, "PBEsol on the mesh": 79.3}, "axial_b_MHz": {"HSE06": 14.8, "DD-PBE0": 15.1, "r²SCAN": 14.8, "PBEsol": 15.9, "PBEsol on the mesh": 16.1}, "principal_values_in_HSE06_MHz": [98.8, 55.7, 53.4], "axis_of_b_in_HSE06": "0.18 0.02 0.98", "quadrupole_coupling_eQVzz/h_MHz": {"HSE06": 49.9, "DD-PBE0": 49.6, "r²SCAN": 48.5, "PBEsol": 48.0, "PBEsol on the mesh": 47.9}, "η_in_HSE06": 0.26}, {"nucleus": "⁶⁹Ga", "count": 1, "place_Å": "-2.26 -1.30 0.93", "from_the_nearest_atom_with_the_most_spin_Å": 1.91, "neighbours": "4 N at 1.91 to 1.92 Å", "spin_on_each_atom": {"HSE06": -0.004, "DD-PBE0": -0.003, "r²SCAN": -0.005, "PBEsol": -0.001, "PBEsol on the mesh": -0.001}, "spin_in_its_sphere_in_HSE06": {"s": -0.004, "p": -0.011, "d": 0.006}, "isotropic_a_MHz": {"HSE06": -67.5, "DD-PBE0": -63.3, "r²SCAN": -69.1, "PBEsol": -54.4, "PBEsol on the mesh": -54.5}, "axial_b_MHz": {"HSE06": -1.83, "DD-PBE0": -1.64, "r²SCAN": -2.21, "PBEsol": -1.41, "PBEsol on the mesh": -1.4}, "principal_values_in_HSE06_MHz": [-71.1, -66.4, -64.8], "axis_of_b_in_HSE06": "0.72 0.68 -0.13", "quadrupole_coupling_eQVzz/h_MHz": {"HSE06": 22.0, "DD-PBE0": 21.5, "r²SCAN": 20.7, "PBEsol": 19.5, "PBEsol on the mesh": 19.5}, "η_in_HSE06": 0.18}, {"nucleus": "⁶⁹Ga", "count": 1, "place_Å": "-0.57 1.82 1.00", "from_the_nearest_atom_with_the_most_spin_Å": 1.92, "neighbours": "4 N at 1.90 to 1.94 Å", "spin_on_each_atom": {"HSE06": -0.004, "DD-PBE0": -0.004, "r²SCAN": -0.005, "PBEsol": -0.002, "PBEsol on the mesh": -0.002}, "spin_in_its_sphere_in_HSE06": {"s": -0.004, "p": -0.01, "d": 0.005}, "isotropic_a_MHz": {"HSE06": -60.9, "DD-PBE0": -57.2, "r²SCAN": -61.5, "PBEsol": -49.7, "PBEsol on the mesh": -49.3}, "axial_b_MHz": {"HSE06": -1.79, "DD-PBE0": -1.63, "r²SCAN": -2.12, "PBEsol": -1.5, "PBEsol on the mesh": -1.5}, "principal_values_in_HSE06_MHz": [-64.5, -59.4, -58.8], "axis_of_b_in_HSE06": "0.30 0.93 0.19", "quadrupole_coupling_eQVzz/h_MHz": {"HSE06": 24.9, "DD-PBE0": 24.4, "r²SCAN": 23.7, "PBEsol": 21.8, "PBEsol on the mesh": 21.7}, "η_in_HSE06": 0.87}, {"nucleus": "⁶⁹Ga", "count": 1, "place_Å": "-0.47 -0.32 3.40", "from_the_nearest_atom_with_the_most_spin_Å": 2.91, "neighbours": "4 N at 1.95 to 1.97 Å", "spin_on_each_atom": {"HSE06": 0.002, "DD-PBE0": 0.002, "r²SCAN": 0.001, "PBEsol": 0.003, "PBEsol on the mesh": 0.003}, "spin_in_its_sphere_in_HSE06": {"s": -0.001, "p": -0.001, "d": 0.001}, "isotropic_a_MHz": {"HSE06": -13.2, "DD-PBE0": -12.5, "r²SCAN": -12.0, "PBEsol": -9.18, "PBEsol on the mesh": -9.46}, "axial_b_MHz": {"HSE06": 0.84, "DD-PBE0": 0.85, "r²SCAN": 0.81, "PBEsol": 0.98, "PBEsol on the mesh": 0.99}, "principal_values_in_HSE06_MHz": [-14.1, -13.9, -11.5], "axis_of_b_in_HSE06": "-0.25 0.15 0.96", "quadrupole_coupling_eQVzz/h_MHz": {"HSE06": -4.03, "DD-PBE0": -3.99, "r²SCAN": -3.88, "PBEsol": -3.8, "PBEsol on the mesh": -3.93}, "η_in_HSE06": 0.44}], "agreement_between_methods": {"about": "Each is against HSE06. The overlap is 1 − Σ|s − s′|/Σ(|s| + |s′|) over all atoms, and is 1 where their spins are the same. The counts and the mean are over the shells above that have a principal value of 5 MHz or more in HSE06, and the mean is of the changes' sizes, in the principal value whose axis lies nearest to that of HSE06's largest.", "DD-PBE0": {"overlap_of_the_atoms'_spins": 0.98, "shells_with_the_same_sign_of_a": "8 of 8", "same_strongest_shell": true, "mean_change_in_the_largest_principal_value_percent": 4}, "r²SCAN": {"overlap_of_the_atoms'_spins": 0.98, "shells_with_the_same_sign_of_a": "8 of 8", "same_strongest_shell": true, "mean_change_in_the_largest_principal_value_percent": 10}, "PBEsol": {"overlap_of_the_atoms'_spins": 0.92, "shells_with_the_same_sign_of_a": "8 of 8", "same_strongest_shell": true, "mean_change_in_the_largest_principal_value_percent": 16}}, "host_crystal": {"space_group": "P6_3mc", "primitive_cell_Å": ["3.1839 0.0000 0.0000", "-1.5920 2.7574 0.0000", "0.0000 0.0000 5.1846"], "supercell_matrix": [[3, -1, 1], [-2, -3, 2], [1, -2, -2]], "nearest_image_Å": 12.6}, "run_times": ["a rough start in PBEsol or PBEsol+U, an HSE06 relaxation, and the couplings in HSE06 and then in the three other methods, and in PBEsol on a mesh, in VASP (158 atoms): 7,511 s on 32 vCPUs (Intel Xeon)."]}